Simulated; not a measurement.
{"formula": "CaN2I2", "space_group": "C2/m", "property": "Bader charges", "method": {"name": "r²SCAN+rVV10, with Bader's analysis of the density", "program": "our DFT code", "known_error": "In our tests on over 100 crystals, our DFT code's and VASP's mean charges of an element differed by 0.01 e in the median, and by about 0.3 e at most, in perchlorates, where our DFT code's match a calculation with all the electrons."}, "notes": ["A Bader charge is not an oxidation state: in a salt it's usually smaller, and in an alloy it also counts how the atoms share the space.", "Our own script averages the atoms' charges, and gives any maximum of the density on a bond between two like atoms of a non-metal or metalloid to those atoms.", "The values leave out spin–orbit coupling.", "The remaining notes are on the crystal's structure and ground state.", "The gap in r²SCAN+rVV10 is typically 20 to 30% too narrow, by our tests.", "With spin–orbit coupling a gap in r²SCAN+rVV10 is usually too narrow, so it needn't be nearer the real one than the gap without."], "caution": "The crystal's structure or ground state is in some doubt; see the notes after the results.", "values": {"mean_charges_e": {"Ca": 1.52, "N": -0.01, "I": -0.75}, "mean_basin_volumes_Å3": {"Ca": 14.5, "N": 19.6, "I": 53.0}}, "structure": {"cell": {"a": 7.692, "b": 4.463, "c": 9.854, "beta": 91.09}, "sites": [["Ca", "2a", 0, 0, 0], ["N", "4i", 0.0701, 0, 0.5107], ["I", "4i", 0.3383, 0, 0.1808]], "relaxed_in": "r²SCAN+rVV10", "starting_structure": "a calculated one from the Alexandria database"}, "ground_state": {"method": "r²SCAN+rVV10", "program": "our DFT code", "energy_above_hull_meV_per_atom": 13, "magnetic_order": "none"}, "notes_on_the_results": {"notes": ["The basins leave out 6% of the cell, where the density is under 0.001 electrons per bohr³.", "The remaining notes are on the crystal's structure and ground state.", "The crystal's relaxation moved far from the starting structure."]}, "run_times": {"this_property": ["Our DFT code, r²SCAN+rVV10 single point with Bader charges (5 atoms, 243 k-points): 21 s on 4 vCPUs (Intel Xeon)."]}}